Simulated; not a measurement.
{"formula": "HfSi2", "space_group": "Cmcm", "property": "surface energy and work function", "of": {"face": "(0 1 0)", "termination": "Si, with Hf at 0.77 Å beneath it as cut"}, "method": {"name": "r²SCAN on a slab", "program": "dft", "known_error": "In our r²SCAN tests, work functions were 0.2 eV too low on average and up to 0.7 (37 faces of 16 crystals), and five elements' mean surface energies within 21% of measurement; compounds' are untested."}, "notes": ["The surface stress is rough: in our test on one face of a metal, it went from 0.8 to 1.9 N/m with the mesh and the thickness.", "The cut breaks 30.1 Hf–Si (2.95 Å), 15.0 Hf–Hf (3.59 Å) and 15.0 Si–Si (2.39 Å) bonds per nm², for the two new faces together.", "The slab is bare and stoichiometric. A learned potential (PET-OMat) chose its cut and starting positions, from which r²SCAN relaxed it. A reconstruction may have been missed, and no other thickness was tried.", "The values leave out spin–orbit coupling."], "values": {"surface_energy_J_per_m2": 1.83, "work_function_eV": 4.25, "tensile_surface_stress_averaged_over_directions_N_per_m": 0.7, "outer_atoms_move_out_from_slab_middle_A": {"Si": -0.21}}, "measured": ["Measured on HfSi2 (Cmcm): work function 4.51 eV (298 K)."], "structure": {"cell": {"a": 3.652, "b": 14.605, "c": 3.643}, "sites": [["Hf", "4c", 0, 0.1058, 0.25], ["Si", "4c", 0, 0.4469, 0.25], ["Si", "4c", 0, 0.7498, 0.25]], "relaxed_in": "r²SCAN", "starting_structure": "a measured one from the Crystallography Open Database", "slab": {"atoms": 12, "thickness_A": 14.6, "surface_cell": {"a": 3.64, "b": 3.65, "gamma": 90.0}}}, "ground_state": {"method": "r²SCAN", "program": "dft", "energy_above_hull_meV_per_atom": 10, "magnetic_order": "none"}, "run_times": {"this_property": ["The learned potential PET-OMat, screening and relaxations of candidate slabs, 3 runs (at most 112 atoms): from 29 s (1 face) to 83 s (13 faces) on 16 vCPUs, summing to 2.8 min.", "r²SCAN relaxation in a fixed cell, 4 runs (cell with vacuum): from 30 s (12 atoms, 100 k-points, 3 steps) to 15 min (48 atoms, 30 k-points, 7 steps) on 16 vCPUs, summing to 22 min.", "r²SCAN single point, 6 runs: from 16 s (6 atoms, 2,160 k-points) to 1.9 min (48 atoms, 60 k-points, cell with vacuum) on 16 vCPUs, summing to 5.4 min.", "r²SCAN single point, 2 runs: 22 s (6 atoms, 2,025 k-points) and 24 s (12 atoms, 225 k-points, cell with vacuum) on 4 vCPUs (AMD EPYC).", "Together these used 8.0 vCPU-hours.", "These runs were for 4 cuts of its faces together."]}}